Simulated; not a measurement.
{"series": "Capture at the (0/-1) level of v_Ga in β-Ga₂O₃, alone and with a neighbouring defect", "what_changes": "the neighbour", "about": "These values are gathered from the members' own records, and the series may have further members that aren't given here. A pair of members is compared in the methods that have both. The methods disagree on it if two put it in opposite orders, each by more than any stated margin, and it's otherwise too close to tell if one is within that margin. Signs are counted likewise. A percentage is null where the mean size is within the margin. Agreement between methods doesn't show that they're right.", "quantities": [{"quantity": "the level above the valence band, in eV", "methods_and_checks": ["DFT, in supercells of 120 to 224 sites, with the screened hybrid HSE06, r²SCAN with 1/ε∞ of exact exchange (DD-r²SCAN), the middle-range hybrid HISS and plain r²SCAN. Each has its own band edges and its own curves, along the line between the two charges' minima. A small v is a vacancy. HSE06's levels passed their lab check, missing 55 measured ones, mostly in Si, Ge and GaN, by 0.13 eV on average (10% of the gap), while HISS's and r²SCAN's failed it. HSE06's differences within a host missed by 0.14 eV, nearly their own mean size, its only three in oxides were about 0.4 eV too shallow, and no gate oxide or silicon nitride was checked."], "members": [{"member": "v_Ga–v_O", "note": "It lies on site 1 of Ga's 2 kinds (4 O at a mean 1.84 Å in the crystal) and site 1 of O's 3 kinds (3 Ga at a mean 1.91 Å in the crystal). Its own record has further notes.", "HSE06": 1.91, "DD-r²SCAN": 2.75, "HISS": 2.57, "r²SCAN": 1.07}, {"member": "v_Ga–H_i", "note": "It lies on site 1 of Ga's 2 kinds (4 O at a mean 1.84 Å in the crystal). 0 is never the stable charge. Its own record has further notes.", "HSE06": 1.06, "DD-r²SCAN": 1.78, "HISS": 1.57, "r²SCAN": 0.35}, {"member": "N_O–v_Ga", "note": "It lies on site 1 of Ga's 2 kinds (4 O at a mean 1.84 Å in the crystal) and site 3 of O's 3 kinds (3 Ga at a mean 1.87 Å in the crystal). 0 is never the stable charge. -1 is never the stable charge.", "HSE06": 2.92, "DD-r²SCAN": 3.73, "HISS": 3.63, "r²SCAN": 2.02}, {"member": "F_O–v_Ga", "note": "It lies on site 1 of Ga's 2 kinds (4 O at a mean 1.84 Å in the crystal) and site 1 of O's 3 kinds (3 Ga at a mean 1.91 Å in the crystal). Its own record has further notes.", "HSE06": 1.2, "DD-r²SCAN": 1.91, "HISS": 1.71, "r²SCAN": 0.48}, {"member": "S_O–v_Ga", "note": "It lies on site 1 of Ga's 2 kinds (4 O at a mean 1.84 Å in the crystal) and site 3 of O's 3 kinds (3 Ga at a mean 1.87 Å in the crystal). Its own record has further notes. The search for starts, in HSE06 or r²SCAN, met a state well under its own lowest S_O–v_Ga(0), at this charge or another, in which the host had rearranged further or another defect had formed. That state wasn't taken as a start. The search for starts, in HSE06 or r²SCAN, met a state well under its own lowest S_O–v_Ga(-1), at this charge or another, in which the host had rearranged further or another defect had formed. That state wasn't taken as a start.", "HSE06": 2.94, "DD-r²SCAN": 3.66, "HISS": 3.55, "r²SCAN": 2.15}, {"member": "Ca_Ga–v_Ga", "note": "It lies on site 1 of Ga's 2 kinds (4 O at a mean 1.84 Å in the crystal) and site 2 of Ga's 2 kinds (6 O at a mean 2.00 Å in the crystal). Its own record has further notes. The search for starts, in HSE06 or r²SCAN, met a state well under its own lowest Ca_Ga–v_Ga(0), at this charge or another, in which the host had rearranged further or another defect had formed. That state wasn't taken as a start.", "HSE06": 1.69, "DD-r²SCAN": 2.52, "HISS": 2.35, "r²SCAN": 0.9}, {"member": "Zr_Ga–v_Ga", "note": "It lies on site 1 of Ga's 2 kinds (4 O at a mean 1.84 Å in the crystal) and site 1 of Ga's 2 kinds (4 O at a mean 1.84 Å in the crystal). -1 is never the stable charge. Its own record has further notes. In Zr_Ga–v_Ga(0), Zr has left its site. In Zr_Ga–v_Ga(-1), Zr has left its site. Its -1 is a form that was reached from a neighbouring charge, 0.21 eV (5% of the gap) under the search's, and other members may have such a form uncounted.", "DD-r²SCAN": 2.74, "HISS": 2.58, "r²SCAN": 1.02}, {"member": "In_Ga–v_Ga", "note": "It lies on site 1 of Ga's 2 kinds (4 O at a mean 1.84 Å in the crystal) and site 2 of Ga's 2 kinds (6 O at a mean 2.00 Å in the crystal). Its own record has further notes. The search for starts, in HSE06 or r²SCAN, met a state well under its own lowest In_Ga–v_Ga(0), at this charge or another, in which the host had rearranged further or another defect had formed. That state wasn't taken as a start.", "HSE06": 1.18, "DD-r²SCAN": 1.91, "HISS": 1.71, "r²SCAN": 0.46}, {"member": "Sn_Ga–v_Ga", "note": "It lies on site 1 of Ga's 2 kinds (4 O at a mean 1.84 Å in the crystal) and site 1 of Ga's 2 kinds (4 O at a mean 1.84 Å in the crystal). -1 is never the stable charge. Its own record has further notes. In Sn_Ga–v_Ga(0), Sn has left its site. In Sn_Ga–v_Ga(-1), Sn has left its site.", "HSE06": 1.92, "DD-r²SCAN": 2.77, "HISS": 2.61, "r²SCAN": 1.05}, {"member": "Hf_Ga–v_Ga", "note": "It lies on site 1 of Ga's 2 kinds (4 O at a mean 1.84 Å in the crystal) and site 1 of Ga's 2 kinds (4 O at a mean 1.84 Å in the crystal). -1 is never the stable charge. Its own record has further notes. In Hf_Ga–v_Ga(0), Hf has left its site. In Hf_Ga–v_Ga(-1), Hf has left its site.", "HSE06": 1.9, "DD-r²SCAN": 2.75, "HISS": 2.58, "r²SCAN": 1.03}]}, {"quantity": "the mean of the two charges' relaxation energies, in eV", "methods_and_checks": ["DFT, in supercells of 120 to 224 sites, with the screened hybrid HSE06, r²SCAN with 1/ε∞ of exact exchange (DD-r²SCAN), the middle-range hybrid HISS and plain r²SCAN. Each has its own band edges and its own curves, along the line between the two charges' minima. A small v is a vacancy. These missed their lab check: 20 in HSE06, mostly in GaN, were too large by 0.17 eV on average (53% of their mean), as an offset and not a factor, though changes within a host were good to 28%."], "members": [{"member": "v_Ga–v_O", "note": "It lies on site 1 of Ga's 2 kinds (4 O at a mean 1.84 Å in the crystal) and site 1 of O's 3 kinds (3 Ga at a mean 1.91 Å in the crystal). Its own record has further notes.", "HSE06": 1.3, "DD-r²SCAN": 1.42, "HISS": 1.47, "r²SCAN": 1.02}, {"member": "v_Ga–H_i", "note": "It lies on site 1 of Ga's 2 kinds (4 O at a mean 1.84 Å in the crystal). 0 is never the stable charge. Its own record has further notes. r²SCAN's rests on an extended curve.", "HSE06": 1.26, "DD-r²SCAN": 1.41, "HISS": 1.49}, {"member": "N_O–v_Ga", "note": "It lies on site 1 of Ga's 2 kinds (4 O at a mean 1.84 Å in the crystal) and site 3 of O's 3 kinds (3 Ga at a mean 1.87 Å in the crystal). 0 is never the stable charge. -1 is never the stable charge.", "HSE06": 1.6, "DD-r²SCAN": 1.73, "HISS": 1.79}, {"member": "F_O–v_Ga", "note": "It lies on site 1 of Ga's 2 kinds (4 O at a mean 1.84 Å in the crystal) and site 1 of O's 3 kinds (3 Ga at a mean 1.91 Å in the crystal). Its own record has further notes. r²SCAN's rests on an extended curve.", "HSE06": 1.26, "HISS": 1.5, "r²SCAN": 0.88}, {"member": "S_O–v_Ga", "note": "It lies on site 1 of Ga's 2 kinds (4 O at a mean 1.84 Å in the crystal) and site 3 of O's 3 kinds (3 Ga at a mean 1.87 Å in the crystal). Its own record has further notes.", "HSE06": 1.26, "DD-r²SCAN": 1.34, "HISS": 1.38, "r²SCAN": 1.11}, {"member": "Ca_Ga–v_Ga", "note": "It lies on site 1 of Ga's 2 kinds (4 O at a mean 1.84 Å in the crystal) and site 2 of Ga's 2 kinds (6 O at a mean 2.00 Å in the crystal). Its own record has further notes.", "HSE06": 1.22, "DD-r²SCAN": 1.36, "HISS": 1.41, "r²SCAN": 0.88}, {"member": "Zr_Ga–v_Ga", "note": "It lies on site 1 of Ga's 2 kinds (4 O at a mean 1.84 Å in the crystal) and site 1 of Ga's 2 kinds (4 O at a mean 1.84 Å in the crystal). -1 is never the stable charge. Its own record has further notes. In Zr_Ga–v_Ga(0), Zr has left its site. In Zr_Ga–v_Ga(-1), Zr has left its site. Its -1 is a form that was reached from a neighbouring charge, 0.21 eV (5% of the gap) under the search's, and other members may have such a form uncounted. r²SCAN's rests on an extended curve.", "HSE06": 1.27, "DD-r²SCAN": 1.39, "r²SCAN": 0.9}, {"member": "In_Ga–v_Ga", "note": "It lies on site 1 of Ga's 2 kinds (4 O at a mean 1.84 Å in the crystal) and site 2 of Ga's 2 kinds (6 O at a mean 2.00 Å in the crystal). Its own record has further notes. r²SCAN's rests on an extended curve.", "HSE06": 1.23, "DD-r²SCAN": 1.4, "HISS": 1.49, "r²SCAN": 0.75}, {"member": "Sn_Ga–v_Ga", "note": "It lies on site 1 of Ga's 2 kinds (4 O at a mean 1.84 Å in the crystal) and site 1 of Ga's 2 kinds (4 O at a mean 1.84 Å in the crystal). -1 is never the stable charge. Its own record has further notes. In Sn_Ga–v_Ga(0), Sn has left its site. In Sn_Ga–v_Ga(-1), Sn has left its site. r²SCAN's rests on an extended curve.", "HSE06": 1.27, "DD-r²SCAN": 1.38, "HISS": 1.43, "r²SCAN": 0.9}, {"member": "Hf_Ga–v_Ga", "note": "It lies on site 1 of Ga's 2 kinds (4 O at a mean 1.84 Å in the crystal) and site 1 of Ga's 2 kinds (4 O at a mean 1.84 Å in the crystal). -1 is never the stable charge. Its own record has further notes. In Hf_Ga–v_Ga(0), Hf has left its site. In Hf_Ga–v_Ga(-1), Hf has left its site. r²SCAN's rests on an extended curve.", "HSE06": 1.27, "DD-r²SCAN": 1.38, "r²SCAN": 0.9}]}, {"quantity": "the classical barrier to capturing an electron, in eV, where the level is in the gap and the curves give one under 2.5", "methods_and_checks": ["DFT, in supercells of 120 to 224 sites, with the screened hybrid HSE06, r²SCAN with 1/ε∞ of exact exchange (DD-r²SCAN), the middle-range hybrid HISS and plain r²SCAN. Each has its own band edges and its own curves, along the line between the two charges' minima. A small v is a vacancy. These missed their lab check: half of 16 in HSE06 were 0.12 to 2.3 eV where the measured activation energy is under 0.09, so a high one doesn't show that the real capture is slow."], "members": [{"member": "v_Ga–v_O", "note": "It lies on site 1 of Ga's 2 kinds (4 O at a mean 1.84 Å in the crystal) and site 1 of O's 3 kinds (3 Ga at a mean 1.91 Å in the crystal). Its own record has further notes."}, {"member": "v_Ga–H_i", "note": "It lies on site 1 of Ga's 2 kinds (4 O at a mean 1.84 Å in the crystal). 0 is never the stable charge. Its own record has further notes. HSE06's, DD-r²SCAN's, HISS's and r²SCAN's rest on an extended curve."}, {"member": "N_O–v_Ga", "note": "It lies on site 1 of Ga's 2 kinds (4 O at a mean 1.84 Å in the crystal) and site 3 of O's 3 kinds (3 Ga at a mean 1.87 Å in the crystal). 0 is never the stable charge. -1 is never the stable charge.", "HSE06": 0.02, "DD-r²SCAN": 0.0, "HISS": 0.0, "r²SCAN": 0.05}, {"member": "F_O–v_Ga", "note": "It lies on site 1 of Ga's 2 kinds (4 O at a mean 1.84 Å in the crystal) and site 1 of O's 3 kinds (3 Ga at a mean 1.91 Å in the crystal). Its own record has further notes. HSE06's, DD-r²SCAN's, HISS's and r²SCAN's rest on an extended curve."}, {"member": "S_O–v_Ga", "note": "It lies on site 1 of Ga's 2 kinds (4 O at a mean 1.84 Å in the crystal) and site 3 of O's 3 kinds (3 Ga at a mean 1.87 Å in the crystal). Its own record has further notes.", "HSE06": 0.0, "DD-r²SCAN": 0.04, "HISS": 0.03, "r²SCAN": 0.02}, {"member": "Ca_Ga–v_Ga", "note": "It lies on site 1 of Ga's 2 kinds (4 O at a mean 1.84 Å in the crystal) and site 2 of Ga's 2 kinds (6 O at a mean 2.00 Å in the crystal). Its own record has further notes. HSE06's, DD-r²SCAN's and r²SCAN's rest on an extended curve."}, {"member": "Zr_Ga–v_Ga", "note": "It lies on site 1 of Ga's 2 kinds (4 O at a mean 1.84 Å in the crystal) and site 1 of Ga's 2 kinds (4 O at a mean 1.84 Å in the crystal). -1 is never the stable charge. Its own record has further notes. In Zr_Ga–v_Ga(0), Zr has left its site. In Zr_Ga–v_Ga(-1), Zr has left its site. Its -1 is a form that was reached from a neighbouring charge, 0.21 eV (5% of the gap) under the search's, and other members may have such a form uncounted. HSE06's, DD-r²SCAN's and HISS's rest on an extended curve."}, {"member": "In_Ga–v_Ga", "note": "It lies on site 1 of Ga's 2 kinds (4 O at a mean 1.84 Å in the crystal) and site 2 of Ga's 2 kinds (6 O at a mean 2.00 Å in the crystal). Its own record has further notes. HSE06's, DD-r²SCAN's, HISS's and r²SCAN's rest on an extended curve."}, {"member": "Sn_Ga–v_Ga", "note": "It lies on site 1 of Ga's 2 kinds (4 O at a mean 1.84 Å in the crystal) and site 1 of Ga's 2 kinds (4 O at a mean 1.84 Å in the crystal). -1 is never the stable charge. Its own record has further notes. In Sn_Ga–v_Ga(0), Sn has left its site. In Sn_Ga–v_Ga(-1), Sn has left its site. HSE06's, DD-r²SCAN's and HISS's rest on an extended curve."}, {"member": "Hf_Ga–v_Ga", "note": "It lies on site 1 of Ga's 2 kinds (4 O at a mean 1.84 Å in the crystal) and site 1 of Ga's 2 kinds (4 O at a mean 1.84 Å in the crystal). -1 is never the stable charge. Its own record has further notes. In Hf_Ga–v_Ga(0), Hf has left its site. In Hf_Ga–v_Ga(-1), Hf has left its site. HSE06's, DD-r²SCAN's and HISS's rest on an extended curve."}]}, {"quantity": "the classical barrier to capturing a hole, in eV, where the level is in the gap and the curves give one under 2.5", "methods_and_checks": ["DFT, in supercells of 120 to 224 sites, with the screened hybrid HSE06, r²SCAN with 1/ε∞ of exact exchange (DD-r²SCAN), the middle-range hybrid HISS and plain r²SCAN. Each has its own band edges and its own curves, along the line between the two charges' minima. A small v is a vacancy. These missed their lab check: half of 16 in HSE06 were 0.12 to 2.3 eV where the measured activation energy is under 0.09, so a high one doesn't show that the real capture is slow."], "members": [{"member": "v_Ga–v_O", "note": "It lies on site 1 of Ga's 2 kinds (4 O at a mean 1.84 Å in the crystal) and site 1 of O's 3 kinds (3 Ga at a mean 1.91 Å in the crystal). Its own record has further notes. HSE06's, DD-r²SCAN's, HISS's and r²SCAN's rest on an extended curve.", "r²SCAN": 0.02}, {"member": "v_Ga–H_i", "note": "It lies on site 1 of Ga's 2 kinds (4 O at a mean 1.84 Å in the crystal). 0 is never the stable charge. Its own record has further notes. HSE06's, DD-r²SCAN's, HISS's and r²SCAN's rest on an extended curve.", "HSE06": 0.0, "DD-r²SCAN": 0.05, "HISS": 0.02, "r²SCAN": 0.04}, {"member": "N_O–v_Ga", "note": "It lies on site 1 of Ga's 2 kinds (4 O at a mean 1.84 Å in the crystal) and site 3 of O's 3 kinds (3 Ga at a mean 1.87 Å in the crystal). 0 is never the stable charge. -1 is never the stable charge. HSE06's, DD-r²SCAN's, HISS's and r²SCAN's rest on an extended curve."}, {"member": "F_O–v_Ga", "note": "It lies on site 1 of Ga's 2 kinds (4 O at a mean 1.84 Å in the crystal) and site 1 of O's 3 kinds (3 Ga at a mean 1.91 Å in the crystal). Its own record has further notes. HSE06's, HISS's and r²SCAN's rest on an extended curve.", "HSE06": 0.0, "HISS": 0.04, "r²SCAN": 0.02}, {"member": "S_O–v_Ga", "note": "It lies on site 1 of Ga's 2 kinds (4 O at a mean 1.84 Å in the crystal) and site 3 of O's 3 kinds (3 Ga at a mean 1.87 Å in the crystal). Its own record has further notes. DD-r²SCAN's and HISS's rest on an extended curve."}, {"member": "Ca_Ga–v_Ga", "note": "It lies on site 1 of Ga's 2 kinds (4 O at a mean 1.84 Å in the crystal) and site 2 of Ga's 2 kinds (6 O at a mean 2.00 Å in the crystal). Its own record has further notes. HSE06's, DD-r²SCAN's, HISS's and r²SCAN's rest on an extended curve.", "r²SCAN": 0.02}, {"member": "Zr_Ga–v_Ga", "note": "It lies on site 1 of Ga's 2 kinds (4 O at a mean 1.84 Å in the crystal) and site 1 of Ga's 2 kinds (4 O at a mean 1.84 Å in the crystal). -1 is never the stable charge. Its own record has further notes. In Zr_Ga–v_Ga(0), Zr has left its site. In Zr_Ga–v_Ga(-1), Zr has left its site. Its -1 is a form that was reached from a neighbouring charge, 0.21 eV (5% of the gap) under the search's, and other members may have such a form uncounted. HSE06's, DD-r²SCAN's, HISS's and r²SCAN's rest on an extended curve.", "HSE06": 0.09, "r²SCAN": 0.0}, {"member": "In_Ga–v_Ga", "note": "It lies on site 1 of Ga's 2 kinds (4 O at a mean 1.84 Å in the crystal) and site 2 of Ga's 2 kinds (6 O at a mean 2.00 Å in the crystal). Its own record has further notes. HSE06's, DD-r²SCAN's, HISS's and r²SCAN's rest on an extended curve.", "HSE06": 0.0, "DD-r²SCAN": 0.08, "HISS": 0.04, "r²SCAN": 0.01}, {"member": "Sn_Ga–v_Ga", "note": "It lies on site 1 of Ga's 2 kinds (4 O at a mean 1.84 Å in the crystal) and site 1 of Ga's 2 kinds (4 O at a mean 1.84 Å in the crystal). -1 is never the stable charge. Its own record has further notes. In Sn_Ga–v_Ga(0), Sn has left its site. In Sn_Ga–v_Ga(-1), Sn has left its site. HSE06's, DD-r²SCAN's, HISS's and r²SCAN's rest on an extended curve.", "r²SCAN": 0.0}, {"member": "Hf_Ga–v_Ga", "note": "It lies on site 1 of Ga's 2 kinds (4 O at a mean 1.84 Å in the crystal) and site 1 of Ga's 2 kinds (4 O at a mean 1.84 Å in the crystal). -1 is never the stable charge. Its own record has further notes. In Hf_Ga–v_Ga(0), Hf has left its site. In Hf_Ga–v_Ga(-1), Hf has left its site. HSE06's, DD-r²SCAN's, HISS's and r²SCAN's rest on an extended curve.", "HSE06": 0.09, "r²SCAN": 0.0}]}]}